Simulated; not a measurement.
{"formula": "Ba3Pt8Ga", "space_group": "R3m", "property": "optical response and colour of a metal", "method": {"name": "r²SCAN", "program": "dft", "known_error": "In our tests on 21 metals, its reflectance near 633 nm missed the measured one by 4 percentage points in the median, but by 19 to 28 in copper, TiN and AuAl₂, and in an earlier test by 38 in VN."}, "notes": ["The spectrum is that of independent particles, without local fields or spin–orbit coupling. The free electrons' damping isn't calculated, but taken as 0.1 eV. The transitions between bands are smeared by 0.1 eV, and their lifetimes, which would smooth peaks and dips, are left out.", "A reflectance is a flat surface's at normal incidence, and the colour is that of its mirror reflection in daylight. They and ε are means over polarisations. The film is free-standing and has that mean ε, and the sunlight is AM1.5G. The sphere is far smaller than the wavelength, and a value for a range is a mean over photon energy.", "The lowest plasmon is taken as the first energy at which ε₁ rises through zero with an ε₂ under 2, or under 5 if that zero is sharp. The strongest peak of energy loss can lie far higher. Over 8 eV ε₁ often grazes zero, so the plasmon can be many eV wide, and another zero could have counted. Its energy hasn't been tested against measurement."], "caution": "The crystal's structure or ground state is in some doubt; see the notes after the results.", "values": {"unscreened_plasma_energy_of_free_electrons_eV": 3.24, "least_unscreened_plasma_energy_over_polarisations_eV": 3.09, "polarisation_of_plasmon_and_onset": "none, as they are those of the mean ε", "lowest_plasmon_eV": 11.76, "interband_onset_eV": null, "reflectance_percent": {"450 nm": 50, "550 nm": 51, "633 nm": 53, "650 nm": 53}, "permittivity_at_633_nm": {"ε1": 4.3, "ε2": 23}, "interband_ε2": {"0.5 eV": 42, "0.75 eV": 24, "1 eV": 18, "1.25 eV": 19, "1.5 eV": 23, "2 eV": 22, "3 eV": 15, "5 eV": 7.3}, "colour_CIELAB": {"L*": 77, "a*": 1, "b*": 2, "C*": 2}, "sunlight_absorbed_by_an_opaque_piece_percent": 48, "daylight_through_a_10_nm_film_percent": 22, "width_of_hyperbolic_range_eV": 0.0, "absorption_of_a_small_sphere_in_water_um2_per_um3": {"400 to 700 nm": 14, "700 to 1350 nm": 4.7}, "mean_interband_ε2_from_800_to_2500_nm": 23}, "structure": {"cell": {"a": 5.625, "c": 27.075}, "sites": [["Ba", "3a", 0, 0, 0], ["Ba", "3a", 0, 0, 0.13], ["Ba", "3a", 0, 0, 0.5158], ["Pt", "3a", 0, 0, 0.3152], ["Pt", "3a", 0, 0, 0.8171], ["Pt", "9b", 0.1665, 0.8335, 0.9015], ["Pt", "9b", 0.1664, 0.8336, 0.399], ["Ga", "3a", 0, 0, 0.6569]], "relaxed_in": "r²SCAN", "starting_structure": "a guess, made by putting other elements into a known structure and scaling its cell"}, "ground_state": {"method": "r²SCAN", "program": "dft", "energy_above_hull_meV_per_atom": 95, "magnetic_order": "none"}, "notes_on_the_results": {"notes": ["The free electrons' plasma energy is 3.24 eV (3.3 across c and 3.1 along c). The mean ε₁ first rises through zero at 0.85 eV, but with an ε₂ of 23 that is too damped to count as a plasmon. The lowest zero that is sharp, or has little loss, is the plasmon at 11.76 eV.", "Up to 8 eV, the mean ε₂ of the transitions between bands has a local peak of 25 at 1.7 eV. It is already over 1 at 0.3 eV, the lowest energy that is looked at, so no onset is given. A clear window, in which it stays under 1 just above the plasmon, is looked for only where the plasmon lies under 5 eV.", "The absorption of a small sphere of it in water has no strong, clear peak between 0.5 and 5 eV, but rises to 66 μm² per μm³ by 5 eV. The sphere's plasmon needs ε₁ near −3.5 and a small ε₂.", "From 3.10 eV to 3.24 eV, ε₁ is negative for one polarisation and positive for another, and that is the widest of several such stretches. But to count as hyperbolic it has to be larger in size than ε₂ in both, and no such range is 0.05 eV wide. Within that stretch it comes nearest at 3.16 eV, where ε is −1.8 + 14i across c and 0.64 + 15i along c.", "The remaining notes are on the crystal's structure and ground state.", "The crystal's relaxation moved far from the starting structure."]}, "run_times": {"this_property": ["r²SCAN single point with independent-particle optics (12 atoms, 256 k-points, 221 bands, k·p interpolation between the k-points): 3.5 min on 4 vCPUs (Intel Xeon)."]}}